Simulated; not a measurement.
{"formula": "Hf2Ni2Pd2InAl", "space_group": "P-4m2", "property": "optical response and colour of a metal", "method": {"name": "r²SCAN", "program": "dft", "known_error": "In our tests on 21 metals, its reflectance near 633 nm missed the measured one by 4 percentage points in the median, but by 19 to 28 in copper, TiN and AuAl₂, and in an earlier test by 38 in VN."}, "notes": ["The spectrum is that of independent particles, without local fields or spin–orbit coupling. The free electrons' damping isn't calculated, but taken as 0.1 eV. The transitions between bands are smeared by 0.1 eV, and their lifetimes, which would smooth peaks and dips, are left out.", "A reflectance is a flat surface's at normal incidence, and the colour is that of its mirror reflection in daylight. They and ε are means over polarisations. The film is free-standing and has that mean ε, and the sunlight is AM1.5G. The sphere is far smaller than the wavelength, and a value for a range is a mean over photon energy. The dip is the lowest clear local minimum from 390 to 750 nm, and its place is only rough.", "The lowest plasmon is taken as the first energy at which ε₁ rises through zero with an ε₂ under 2, or under 5 if that zero is sharp. The strongest peak of energy loss can lie far higher. Over 8 eV ε₁ often grazes zero, so the plasmon can be many eV wide, and another zero could have counted. Its energy hasn't been tested against measurement."], "values": {"unscreened_plasma_energy_of_free_electrons_eV": 4.34, "polarisation_of_plasmon_and_onset": "none, as they are those of the mean ε", "lowest_plasmon_eV": 13.99, "interband_onset_eV": null, "reflectance_percent": {"450 nm": 41, "550 nm": 42, "633 nm": 42, "650 nm": 42}, "permittivity_at_633_nm": {"ε1": 1.9, "ε2": 11}, "dip_in_reflectance": {"wavelength_nm": 500, "reflectance_percent": 38}, "interband_ε2": {"0.5 eV": 52, "0.75 eV": 40, "1 eV": 40, "1.25 eV": 21, "1.5 eV": 13, "2 eV": 11, "3 eV": 11, "5 eV": 12}, "colour_CIELAB": {"L*": 70, "a*": 2, "b*": 1, "C*": 2}, "sunlight_absorbed_by_an_opaque_piece_percent": 45, "daylight_through_a_10_nm_film_percent": 37, "width_of_hyperbolic_range_eV": 0.0, "absorption_of_a_small_sphere_in_water_um2_per_um3": {"400 to 700 nm": 17, "700 to 1350 nm": 7.9}, "mean_interband_ε2_from_800_to_2500_nm": 32}, "structure": {"cell": {"a": 4.447, "c": 6.378}, "sites": [["Hf", "1a", 0, 0, 0], ["Hf", "1c", 0.5, 0.5, 0.5], ["Ni", "2g", 0, 0.5, 0.2653], ["Pd", "2g", 0, 0.5, 0.7343], ["In", "1b", 0.5, 0.5, 0], ["Al", "1d", 0, 0, 0.5]], "relaxed_in": "r²SCAN", "starting_structure": "a calculated one from the Open Quantum Materials Database"}, "ground_state": {"method": "r²SCAN", "program": "dft", "energy_above_hull_meV_per_atom": 68, "magnetic_order": "none"}, "notes_on_the_results": {"notes": ["The mean ε₁ first rises through zero at 1.82 eV, but with an ε₂ of 11 that is too damped to count as a plasmon. The lowest zero that is sharp, or has little loss, is the plasmon at 13.99 eV.", "Up to 8 eV, the mean ε₂ of the transitions between bands has a local peak of 15 at 4.4 eV. It is already over 1 at 0.3 eV, the lowest energy that is looked at, so no onset is given. A clear window, in which it stays under 1 just above the plasmon, is looked for only where the plasmon lies under 5 eV.", "Between 0.5 and 5 eV, a small sphere of it in water absorbs with its most prominent peak at 3.20 eV, where its cross-section for each volume is 25 μm² per μm³ and ε is 2.6 + 9.3i for the polarisation that absorbs most. By 5 eV that cross-section has risen further, to 44. The sphere's plasmon needs ε₁ near −3.5 and a small ε₂.", "From 1.78 eV to 1.85 eV, ε₁ is negative for one polarisation and positive for another. But to count as hyperbolic it has to be larger in size than ε₂ in both, and no such range is 0.05 eV wide. Within that stretch it comes nearest at 1.81 eV, where ε is −0.78 + 10i across c and 0.70 + 11i along c."]}, "run_times": {"this_property": ["r²SCAN single point with independent-particle optics (8 atoms, 490 k-points, 245-point k-mesh for the optics, 142 bands, k·p interpolation between the k-points): 1.8 min on 4 vCPUs (AMD EPYC)."]}}